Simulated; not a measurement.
{"formula": "Ta4MoS10", "space_group": "Cm", "property": "band gap", "method": {"name": "HSE06, without phonons or spin–orbit coupling", "program": "dft", "known_error": "In our tests HSE06 left no gap in two magnets that are measured to have one of about 1 eV or more."}, "notes": ["The calculation keeps the crystal's symmetry, so it could miss a gap that needs orbitals or charges to order, or atoms to pair.", "Spin–orbit coupling, which is left out, can open a gap in a partly filled 4d or 5d shell.", "An atomic sphere holds only a third to three quarters of a 4d or 5d ion's spin.", "The remaining notes are on the crystal's structure and ground state.", "The magnetic orders were compared without spin–orbit coupling, which is strong on Ta, and can change which is lowest.", "r²SCAN+rVV10 can give a metal moments that are too large, or that the real one lacks, and can choose the wrong order."], "caution": "The crystal's structure or ground state is in some doubt; see the notes after the results.", "values": {"band_gap_eV": 0.0, "sizes_of_the_largest_moments_within_atomic_spheres_μB": {"Ta": 0.38}}, "structure": {"cell": {"a": 27.616, "b": 3.299, "c": 6.42, "beta": 99.01}, "sites": [["Ta", "2a", 0, 0, 0], ["Ta", "2a", 0.1933, 0, 0.3878], ["Ta", "2a", 0.3977, 0, 0.7957], ["Ta", "2a", 0.7961, 0, 0.5935], ["Mo", "2a", 0.5965, 0, 0.1933], ["S", "2a", 0.048, 0, 0.3491], ["S", "2a", 0.082, 0, 0.9111], ["S", "2a", 0.2448, 0, 0.743], ["S", "2a", 0.2786, 0, 0.3055], ["S", "2a", 0.4475, 0, 0.1471], ["S", "2a", 0.4813, 0, 0.7099], ["S", "2a", 0.6445, 0, 0.5436], ["S", "2a", 0.6786, 0, 0.1038], ["S", "2a", 0.8463, 0, 0.9469], ["S", "2a", 0.8802, 0, 0.5065]], "relaxed_in": "r²SCAN+rVV10", "starting_structure": "a calculated one from the Materials Project"}, "ground_state": {"method": "r²SCAN+rVV10", "program": "dft", "energy_above_hull_meV_per_atom": 0, "band_gap_eV": 0.0, "band_gap_with_spin_orbit_eV": 0.0, "magnetic_order": "ferromagnetic", "kind_of_order_is_decided_in_this_method": false}, "notes_on_the_results": {"notes": ["It isn't counted as a half-metal in HSE06: the minority spin has a gap of 0.42 eV, but the Fermi level lies at or beyond its upper edge.", "The remaining notes are on the crystal's structure and ground state.", "The magnetic order is undecided, since the lowest states are too close to rank with confidence."]}, "run_times": {"this_property": ["HSE06 single point with band energies, with its SCF unconverged (15 atoms, 64 k-points, bands at 14 k-points, spin-polarised): 85 s on 16 vCPUs (AMD EPYC 9R45).", "HSE06 single point with band energies (15 atoms, 64 k-points, bands at 14 k-points, spin-polarised): 11 min on 16 vCPUs (AMD EPYC).", "HSE06 single point with band energies (15 atoms, 64 k-points, bands at 14 k-points, spin-polarised): 4.7 min on 32 vCPUs (AMD EPYC).", "PBEsol+U single point, 7 runs (15 atoms, 15 k-points, spin-polarised): 13 to 25 s each on 4 vCPUs (Intel Xeon), summing to 2.1 min.", "PBEsol+U search for the lowest filling of the orbitals (15 atoms, 15 k-points, spin-polarised, light settings): 42 s on 4 vCPUs (Intel Xeon 6975P-C).", "Together these used 5.9 vCPU-hours."]}}